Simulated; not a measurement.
{"formula": "Hf3MoAl8", "space_group": "R3m", "property": "relaxed structure and formation energy", "method": {"name": "r²SCAN", "program": "dft", "known_error": "On alloys and other crystals with few anions or none in our tests, it missed measured formation enthalpies by 0.05 eV per atom and volumes by 1.5% on average. Its competing phases and elements may have used any of our builds. Put on one zero, their energies agreed within 0.13 meV per atom in nine of ten, but about one magnetic run in fifty ended in another state."}, "notes": ["A learned potential took the relaxation's first steps, and DFT finished it. No distortion of lower symmetry was looked for, except any that an order of spins or orbitals brings, so the crystal may be unstable against one.", "The values with spin–orbit coupling rest on a further run, with no atom moved. All the others leave it out.", "The hull is built from a list of measured and predicted phases of these elements, in the same method. Most of those were relaxed by a learned potential and then loosely by DFT, which in a few left the potential's cell as it was.", "In our tests the cohesive energies of 22 transition metals missed by 0.4 eV per atom on average, and a compound carries its elements' errors in proportion.", "The states at the Fermi level are averaged over about 0.1 eV.", "A label such as Hf1 counts that element's sites, in the structure's order.", "The formation energy is relative to hcp Hf, bcc Mo and fcc Al.", "Our list of phases has no other structure of this formula, so none was compared."], "structure": {"cell": {"a": 5.185, "c": 25.449}, "sites": [["Hf", "3a", 0, 0, 0], ["Hf", "3a", 0, 0, 0.1271], ["Hf", "3a", 0, 0, 0.5046], ["Mo", "3a", 0, 0, 0.626], ["Al", "3a", 0, 0, 0.3143], ["Al", "3a", 0, 0, 0.8149], ["Al", "9b", 0.1662, 0.8338, 0.3969], ["Al", "9b", 0.166, 0.834, 0.8983]], "relaxed_in": "r²SCAN", "before_relaxation": {"source": "a calculated one from the Alexandria database", "space_group": "R3m", "cell": {"a": 5.207, "c": 25.583}, "sites": [["Hf", "3a", 0, 0, 0], ["Hf", "3a", 0, 0, 0.1271], ["Hf", "3a", 0, 0, 0.5044], ["Mo", "3a", 0, 0, 0.6259], ["Al", "3a", 0, 0, 0.3142], ["Al", "3a", 0, 0, 0.8149], ["Al", "9b", 0.1662, 0.8338, 0.3969], ["Al", "9b", 0.166, 0.834, 0.8982]]}}, "values": {"formation_energy_eV_per_atom": -0.386, "energy_above_hull_meV_per_atom": 88, "cohesive_energy_eV_per_atom": 4.84, "band_gap_eV": 0.0, "states_at_fermi_level_per_eV_per_atom": 0.38, "unenhanced_sommerfeld_coefficient_mJ_per_K2_per_mol_of_atoms": 0.9, "density_g_per_cm3": 7.12, "volume_Å3_per_atom": 16.46, "magnetic_order": "none", "formation_energy_with_spin_orbit_eV_per_atom": -0.386, "band_gap_with_spin_orbit_eV": 0.0, "states_at_fermi_level_with_spin_orbit_per_eV_per_atom": 0.39, "dimensions_of_bonding": 3, "is_polar": true, "nearest_neighbours_Å": {"Al–Al": 2.58, "Hf–Al": 2.99, "Mo–Al": 3.02}, "neighbours": {"Hf1": "12 Al (3 at 2.99, 3 at 3.03 and 6 at 3.06 Å), 3 Mo at 3.17 Å and 1 Hf at 3.24 Å", "Hf2": "12 Al (3 at 3.04 and 9 at 3.06 Å) and 4 Hf (3 at 3.20 and 1 at 3.24 Å)", "Hf3": "12 Al (6 at 3.01, 3 at 3.05 and 3 at 3.12 Å), 1 Mo at 3.09 Å and 3 Hf at 3.20 Å", "Mo": "12 Al (6 at 3.02, 3 at 3.04 and 3 at 3.05 Å) and 4 Hf (1 at 3.09 and 3 at 3.17 Å)", "Al1": "6 Al (3 at 2.58 and 3 at 2.59 Å), 3 Hf at 3.03 Å and 3 Mo at 3.04 Å [icosahedron]", "Al2": "6 Al (3 at 2.60 and 3 at 2.62 Å) and 6 Hf (3 at 3.04 and 3 at 3.05 Å) [icosahedron]", "Al3": "6 Al at 2.58 to 2.62 Å, 1 Mo at 3.05 Å and 5 Hf (4 at 3.06 and 1 at 3.12 Å) [icosahedron]", "Al4": "6 Al (2 at 2.58, 1 at 2.59 and 3 at 2.60 Å), 4 Hf (1 at 2.99, 2 at 3.01 and 1 at 3.06 Å) and 2 Mo at 3.02 Å [icosahedron]"}, "lowest_mixture_of_other_formulas": [{"formula": "HfAl2", "space_group": "P6_3/mmc", "share_of_atoms": 0.75, "formation_energy_eV_per_atom": -0.512, "structure_is_from": "the Materials Project"}, {"formula": "Mo3Al8", "space_group": "C2/m", "share_of_atoms": 0.218, "formation_energy_eV_per_atom": -0.372, "structure_is_from": "the Materials Project"}, {"formula": "Mo3Al", "space_group": "Pm-3n", "share_of_atoms": 0.032, "formation_energy_eV_per_atom": -0.257, "structure_is_from": "the Materials Project"}], "energy_above_that_mixture_meV_per_atom": 88}, "notes_on_the_results": {"notes": ["No lower state came from starting with parallel or opposed spins."]}, "run_times": {"relaxation_and_ground_state": ["The learned potential PET-MAD, first guess at the structure, which DFT may not use (12 atoms): 29 s on 4 vCPUs (AMD EPYC).", "r²SCAN single point, 7 runs (12 atoms): from 8 s (49 k-points, spin-polarised) to 43 s (500 k-points) on 4 vCPUs, summing to 3.3 min.", "r²SCAN single point, 3 runs (24 atoms, spin-polarised, light settings): from 15 s (100 k-points) to 22 s (98 k-points) on 16 vCPUs, summing to 57 s.", "r²SCAN relaxation (12 atoms, 196 k-points, 5 steps): 8 s on 16 vCPUs (AMD EPYC).", "r²SCAN single point with band energies (12 atoms, 256 k-points, bands at 150 k-points): 17 s on 16 vCPUs (Intel Xeon).", "r²SCAN single point with density of states (12 atoms, 108 k-points, 864-point k-mesh for the density of states): 13 s on 16 vCPUs (Intel Xeon).", "r²SCAN+SOC single point with density of states (12 atoms, 108 k-points, 864-point k-mesh for the density of states): 25 s on 16 vCPUs (AMD EPYC).", "Together these used 47 vCPU-minutes."]}}